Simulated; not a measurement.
{"material": "amorphous Al₃₅Ti₇Te₅₈ oxide", "nominal_atomic_percent": {"Al": 12.39, "O": 64.6, "Te": 20.53, "Ti": 2.48}, "how_its_cells_were_made": "The learned potential PET-MAD-S 1.6 cooled 6 melts of about 98 atoms (starting temperature 2900 to 3400 K) at 64 to 75 K/ps, with its pressure corrected to DFT's, to 45% of their starting temperature, and then to 300 K in a few ps. VASP, in r²SCAN+rVV10 without spin, then relaxed each glass's atoms and volume at 0 K. Springs kept the hot anions from pairing. So fast a quench leaves more disorder than a real glass has, and the composition may really crystallise or unmix.", "cell": "Number 2 of 6. One cell's values scatter about the glass's.", "atoms_in_the_cell": {"Al": 12, "O": 64, "Te": 21, "Ti": 2}, "structure": {"method": "A learned potential's quench, last relaxed in r²SCAN+rVV10 by our DFT code.", "cubic_cell_side_angstrom": 11.306, "positions_angstrom": {"Al": [[10.27, 4.34, 10.2], [11.27, 4.87, 7.6], [10.08, 2.22, 8.56], [4.82, 7.08, 0.7], [0.14, 10.52, 1.91], [1.77, 10.5, 11.16], [1.1, 2.4, 6.32], [1.79, 7.7, 1.65], [10.46, 6.05, 1.48], [3.99, 8.72, 3.16], [9.76, 10.18, 8.55], [10.43, 0.93, 10.79]], "O": [[9.73, 10.01, 1.6], [7.23, 1.66, 4.4], [9.97, 4.01, 8.39], [10.83, 2.62, 10.28], [4.75, 8.5, 10.9], [6.82, 3.38, 6.71], [9.76, 1.04, 3.05], [9.32, 3.09, 4.97], [10.73, 6.46, 7.01], [0.09, 4.12, 3.29], [2.45, 5.37, 4.22], [5.06, 7.85, 4.3], [4.32, 5.41, 0.4], [8.68, 7.95, 2.35], [1.81, 0.85, 7.19], [6.54, 10.2, 4.63], [1.16, 9.26, 1.0], [2.01, 7.05, 8.39], [6.97, 0.3, 2.16], [8.02, 10.71, 8.28], [0.46, 1.61, 4.75], [8.08, 6.3, 8.24], [6.18, 3.56, 10.81], [4.99, 9.78, 2.09], [8.5, 5.47, 5.71], [8.3, 2.14, 8.83], [10.1, 9.6, 10.25], [6.56, 4.57, 2.1], [2.15, 8.56, 3.47], [11.12, 10.06, 7.36], [7.74, 8.43, 10.64], [2.71, 2.75, 5.55], [10.32, 0.51, 9.12], [4.81, 3.77, 4.06], [3.42, 10.96, 0.15], [0.46, 0.3, 0.42], [11.08, 9.71, 3.56], [6.42, 7.13, 1.38], [10.31, 7.19, 0.13], [5.24, 0.67, 6.06], [0.54, 6.62, 2.39], [1.59, 11.27, 2.76], [3.27, 2.08, 9.6], [9.61, 7.96, 4.93], [9.06, 8.47, 8.07], [10.99, 4.57, 0.63], [10.69, 1.97, 6.91], [3.78, 10.83, 8.19], [8.97, 1.08, 0.41], [1.35, 3.52, 8.01], [8.62, 4.84, 10.59], [4.53, 6.97, 7.16], [1.53, 10.02, 9.51], [6.22, 6.28, 9.86], [3.74, 10.22, 4.33], [0.22, 5.49, 9.46], [7.16, 7.96, 6.15], [2.25, 3.48, 1.31], [0.52, 4.3, 5.94], [1.83, 6.98, 11.19], [3.71, 4.74, 8.68], [5.82, 1.15, 8.66], [3.57, 7.53, 1.86], [8.99, 5.45, 2.23]], "Te": [[5.12, 10.23, 0.3], [5.69, 0.57, 4.14], [0.61, 7.34, 9.82], [4.12, 1.27, 7.66], [5.17, 3.87, 1.05], [3.69, 4.33, 5.37], [5.59, 8.85, 5.8], [2.36, 3.67, 9.63], [0.57, 5.57, 4.43], [7.3, 7.97, 8.83], [7.53, 3.89, 5.1], [1.8, 10.26, 4.31], [9.2, 9.32, 3.63], [8.24, 1.66, 2.03], [7.2, 4.68, 9.38], [7.4, 1.06, 7.61], [9.97, 1.3, 5.14], [7.39, 6.32, 2.75], [0.53, 3.12, 1.68], [1.69, 10.27, 7.64], [3.87, 6.7, 8.83]], "Ti": [[9.11, 7.03, 6.51], [9.3, 8.76, 0.24]]}}, "density": {"method": "The volume that VASP's r²SCAN+rVV10 gave after the learned potential's quench.", "known_error": "It was 4% from the measured density (root mean square) in 45 oxide glasses and dense films.", "g_per_cm3": 4.74}, "thermal_conductivity": {"method": "Calculated by the harmonic theory of Allen and Feldman, in r²SCAN+rVV10 without spin, by our plane-wave PAW DFT code. That relaxed the cell's atoms again at its volume, to 0.003 eV/Å, and found its force constants by perturbation theory, at 500 eV and Γ. They were interpolated to 4×4×4 wavevectors, with the long-ranged forces of the Born charges. A mode's diffusivity sums its couplings to the others by the heat flux, and we gave that sum's delta function a Gaussian's standard deviation of 1.1 meV, which is four spacings of the lower half of the modes. The modes have Bose–Einstein statistics, and the structure is frozen at every temperature. Anharmonicity, the long free paths of sound waves, any electrons' heat and a film's interfaces are left out.", "known_error": "It usually reads low, and it failed its check on films. For about 55 bulk oxide glasses at room temperature, it gave a median 0.8 of the measured value, and 0.65 to 1.1 for eight in ten. About a quarter of those were measured as diffusivities, which we multiplied by our own heat capacities. For 19 oxide and nitride films the median was 0.8 too, but that range was 0.5 to 1.6, and it predicted the changes between one laboratory's films no better than assuming none. In–Zn and In–Ga–Zn oxides read 0.45 to 0.75, and no oxide of Hf or Zr could be checked. Other temperatures are nearly unchecked, and the cold values can be much lower still, as Si₃N₄'s was at 100 K.", "at_300_k_w_per_m_k": 0.555, "along_x_y_and_z_at_300_k_w_per_m_k": [0.578, 0.518, 0.568], "by_temperature_w_per_m_k": {"100 K": 0.287, "150 K": 0.386, "200 K": 0.459, "250 K": 0.514, "300 K": 0.555, "400 K": 0.608, "500 K": 0.64, "600 K": 0.659}}, "dielectric_response": {"method": "Perturbation theory in r²SCAN+rVV10 by our DFT code, on a shifted 2×2×2 mesh, with the ions' part from the harmonic modes at Γ. One soft mode can dominate that part in a cell.", "known_error": "These weren't themselves checked against measurements. In 356 oxide cells both constants were a median 2% above those of a method in VASP, whose static constant erred by about 25% against measured oxides. That one was 1.6 to 1.8 times too high for five of nine films with much La or Zr, and only 0.4 to 0.6 of the four highest measured constants, those of Nb₂O₅, SrTa₂O₆, LaLuO₃ and a bismuth borate.", "electronic_dielectric_constant": 3.88, "static_dielectric_constant": 13.2, "mean_born_charges_e": {"Al": 3.1, "O": -2.02, "Te": 3.93, "Ti": 4.79}}, "run_times": ["r²SCAN+rVV10 relaxation, perturbation theory with a field and Allen–Feldman sums in our DFT code (99 atoms): 675 s on 16 vCPUs (AMD EPYC)."]}